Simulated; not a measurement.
{"formula": "SrZr4(AsO4)6", "space_group": "R-3", "property": "Bader charges", "method": {"name": "r²SCAN, with Bader's analysis of the density", "program": "our DFT code", "known_error": "In our tests on over 100 crystals, our DFT code's and VASP's mean charges of an element differed by 0.01 e in the median, and by about 0.3 e at most, in perchlorates, where our DFT code's match a calculation with all the electrons."}, "notes": ["Sites are numbered by element in the order of the structure's list, and are given only where an element's atoms differ by 0.05 e or more.", "A Bader charge is not an oxidation state: in a salt it's usually smaller, and in an alloy it also counts how the atoms share the space.", "Our own script averages the atoms' charges, and gives any maximum of the density on a bond between two like atoms of a non-metal or metalloid to those atoms.", "The remaining notes are on the crystal's structure and ground state.", "The gap in r²SCAN is typically 20 to 30% too narrow, by our tests."], "structure": {"cell": {"a": 8.992, "c": 24.056}, "sites": [["Sr", "3a", 0, 0, 0], ["Zr", "6c", 0, 0, 0.1469], ["Zr", "6c", 0, 0, 0.3561], ["As", "18f", 0.0073, 0.287, 0.7477], ["O", "18f", 0.0131, 0.1811, 0.0862], ["O", "18f", 0.0019, 0.8111, 0.192], ["O", "18f", 0.0727, 0.2191, 0.4016], ["O", "18f", 0.0805, 0.216, 0.696]], "relaxed_in": "r²SCAN", "starting_structure": "a calculated one from the Materials Project"}, "values": {"mean_charges_e": {"Sr": 1.73, "Zr": 2.79, "As": 2.92, "O": -1.27}, "charges_of_unlike_sites_e": {"O1": -1.3, "O2": -1.26, "O3": -1.25, "O4": -1.27}, "mean_basin_volumes_Å3": {"Sr": 19.5, "Zr": 10.1, "As": 7.7, "O": 17.4}}, "ground_state": {"method": "r²SCAN", "program": "our DFT code", "energy_above_hull_meV_per_atom": 0, "magnetic_order": "none"}, "notes_on_the_results": {"notes": ["The basins leave out 7% of the cell, where the density is under 0.001 electrons per bohr³."]}, "run_times": {"this_property": ["Our DFT code, r²SCAN single point with Bader charges (35 atoms, 81 k-points): 15 s on 16 vCPUs (AMD EPYC)."]}}